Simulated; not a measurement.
{"property": "capture of carriers at a defect's level", "host": "Hf₀.₅Zr₀.₅O₂ in hafnia's polar orthorhombic form, with Hf and Zr in alternate (001) planes", "formula": "HfZrO4", "space_group": "Pc", "defect": "N on a site of O next to Ti on a site of Hf", "symbol": "N_O–Ti_Hf", "level": "(+1/0)", "lies_on": "site 2 of O's 4 kinds (2 Hf and 1 Zr at a mean 2.11 Å in the crystal)", "method": "Every value is calculated by DFT, and not measured, in our plane-wave PAW DFT code. Each is under its method's name: the screened hybrid HSE06; DD-r²SCAN, which is r²SCAN with a share of 1/ε∞ = 0.205 of unscreened exact exchange; the middle-range hybrid HISS; or plain r²SCAN, whose gap is too narrow. The cell has 144 sites, on r²SCAN's lattice, with one mean-value k-point and smooth cutoffs centred on 510 eV (HSE06 and HISS) and 540 eV (DD-r²SCAN and r²SCAN). Each charge's start came from a search of many sites, shapes and spins in r²SCAN and HSE06, on an earlier build. HSE06 relaxed those starts. To find two states that a downhill path joins, one charge's structure is then given the other charge and relaxed. Each method relaxed both states at those spins, and followed each along the line through the minima, with closed shells kept unpolarised. Lower electronic states were searched for at both minima's structures, and not at the other points. The points take a looser SCF tolerance than the default, which moved a test's energy by under 0.2 meV. Where the carrier leaves its orbital on the defect, the difference of the two curves is extended as a straight line. Levels have Kumagai and Oba's correction (Phys. Rev. B 89, 195205), and count from that method's own band edges. The ions beyond the cell are added, as a second vibration that a point charge displaces, to the relaxation energies, Huang–Rhys factors, light, barriers and cross-sections. Cross-sections follow Alkauskas, Yan and Van de Walle (Phys. Rev. B 90, 075202), on each method's anharmonic curves. All take HSE06's electron–phonon coupling with the bands within 26 meV of the edge, uncorrected for the cell's charge, and a point charge's Sommerfeld factor at HSE06's harmonic mean mass. That analysis is by our own code. There is no spin–orbit coupling, dispersion term, vibrational entropy or narrowing of the gap by vibrations.", "lab_check": {"result": "This kind missed most of the marks that were set before it was compared with measurements. Only its levels passed. The figures are HSE06's, mostly for Si, Ge and GaN, and no gate oxide or silicon nitride was checked.", "levels": "Passed in HSE06 and DD-r²SCAN, and missed in the other two. 55 of 57 were found, and missed by 0.13 eV on average (10% of the gap), and by up to 0.67. DD-r²SCAN's missed by 0.13, HISS's by 0.18 and r²SCAN's by 0.28. Differences within a host missed by 0.14 eV, which is 90% of their mean size, though those over 0.2 eV had the right sign in 93% of pairs. The only three in oxides (Ga₂O₃ and ZnO) were all about 0.4 eV too shallow (34 to 71% of their depth). HSE06's gaps of GaN and AlN are 8% too narrow, and the other hybrids' 5 to 16% too wide. Oxides' gaps may be further off.", "relaxation_energies": "Missed. 20 were too large by 0.17 eV on average (53% of the measured mean), as an offset and not a factor, and the other hybrids' were larger still. In GaN about 0.07 eV of that comes from how the measured ones are defined. Changes within a host were good to 28%, and those over 0.1 eV had the right sign in 96% of pairs. Ten phonon energies were 37% too low, largely as they leave out the ions beyond the cell.", "light": "Missed. All 16 energies were too low, by 0.45 eV on average (17%; DD-r²SCAN's missed by 12% and HISS's by 11%) and by up to 1.3 in ZnO, though changes over 0.2 eV within a host all had the right sign. Ten widths in GaN were within 11% on average, but their order was unreliable.", "cross_sections": "Missed badly. 30 of 44 got a value. The 16 that release under three times their relaxation energy were off by a median factor of 10, and by up to 10⁵. The other 14 were off by a median factor of about 6,000, and by up to 10¹⁰ or more, nearly all too low, as were all 7 at attractive centres.", "barriers": "Missed. The cross-sections' own had a value for only 11, which missed by 0.02 eV on average, or as much as their size. Of the 16 classical barriers on the curves, 8 were under 0.1 eV, and the rest were 0.12 to 2.3 eV. So a high barrier or a small cross-section here doesn't show that the real capture is slow."}, "known_error": "A random sample, of 69 levels of 25 defects, was repeated in HSE06 in a cell about twice as large, at one k-point. In gaps over 2 eV the levels moved by 0.3% of the gap on average, the relaxation energies by 1.5% of their mean and the barriers by 5% of theirs. In narrower gaps those were 1.3%, 7% and 27%, the last mostly in a few cases. Cross-sections typically moved under twofold, but at worst by over 10⁵ (in Ge). By the later, fuller set of those repeats, about one in nine distances between the minima, and one in seven Huang–Rhys factors, moved by 10% or more. Searching 26 crossings in all coordinates changed their barriers by about 20% of their mean, and lowered 5 by over 0.1 eV. In a small cell, VASP's HSE06 repeated 172 sums of the two relaxation energies to 0.3% of their mean in the wider gaps, and to 0.5% in the narrower. In one more it ended in another electronic state, and was 55% higher. A barrier that rests on an extended curve is rough. Searching 61 defects again, with three times the random moves, found a lower state at 7 of their 183 stable charges (4%).", "definitions": "Q is the mass-weighted distance along the straight line from the higher charge's minimum (x = 0) to the lower's (x = 1). A charge's relaxation energy is its energy at the other's structure above its own minimum. Its phonon energy is from the cell's curvature along Q about that minimum, and its Huang–Rhys factor counts the phonons in its relaxation. A barrier on the curves is the least classical energy at which the two states meet, with the carrier at its band's edge. Tunnelling or a crossing off the line can make a real activation energy far lower, and a repulsive centre's field adds to it. Marcus's is (released − λ)²/4λ, for the mean relaxation energy λ, where the two are within twofold. A capture is inverted if it releases more than the final charge's relaxation energy. Light's energies are vertical ones, between the level and that band's edge. They're given where they lie in the gap and both charges keep the carrier on the defect, and don't show that it glows. A width is at half height, for a Gaussian. It takes one vibration along the line for all those in the cell, and so is narrower than they would give wherever soft and stiff ones both take part. A cross-section is for direct capture by many phonons alone, into one final structure, and is the coefficient over √(3kT/m), with the density-of-states mass. It leaves out capture through excited or hydrogen-like states, other vibrations, Auger capture and light, so a real one can be far larger. The carrier is taken to be in its band, though many oxides trap holes by themselves. A host's atom between the sites, with an empty site beside it, has sometimes just swung aside by about 1 Å, with its bonds whole. A small v is a vacancy.", "notes_with_values_in_HSE06_unless_they_name_another_method": ["In this host HSE06 traps a hole with no defect, about 0.35 eV from its band's edge. So a defect binds one only by as much as its level is deeper than that.", "Some of these results are doubtful; see the notes after them."], "band_gap_eV": {"HSE06": 5.62, "DD-r²SCAN": 6.33, "HISS": 6.49, "r²SCAN": 4.47}, "level_above_valence_band_eV": {"HSE06": 3.82, "DD-r²SCAN": 4.1, "HISS": 4.04, "r²SCAN": 3.36}, "distance_between_the_minima_u½Å": {"HSE06": 1.56, "DD-r²SCAN": 1.55, "HISS": 1.55, "r²SCAN": 1.49}, "longest_move_of_an_atom_Å": {"HSE06": 0.14, "DD-r²SCAN": 0.14, "HISS": 0.13, "r²SCAN": 0.12}, "part_of_each_relaxation_energy_from_ions_beyond_the_cell_eV": 0.29, "states": [{"charge": 1, "net_spin_μB": 0, "structure_in_HSE06": "One Ti lies on a 7-fold site of Hf, with 6 O at 1.91 to 2.19 Å and 1 N at 2.07 Å. Those two atoms are 2.07 Å apart. Of the host's other atoms, these have drawn apart: O–Hf from 2.14 to 3.18 Å.", "relaxation_energy_eV": {"HSE06": 0.97, "DD-r²SCAN": 0.99, "HISS": 1.05, "r²SCAN": 0.87}, "phonon_energy_meV": {"HSE06": 50, "DD-r²SCAN": 51, "HISS": 53, "r²SCAN": 48}, "Huang_Rhys_factor": {"HSE06": 17.0, "DD-r²SCAN": 17.0, "HISS": 18.0, "r²SCAN": 16.0}}, {"charge": 0, "net_spin_μB": 1, "structure_in_HSE06": "One N lies 0.42 Å from a 3-fold site of O, with 1 O at 1.48 Å, 1 Ti at 2.12 Å, 1 Hf at 2.16 Å and 2 Zr at 2.26 to 2.84 Å. One Ti lies on a 7-fold site of Hf, with 6 O at 1.99 to 2.27 Å and 1 N at 2.12 Å. Those two atoms are 2.12 Å apart. Of the host's other atoms, these have drawn apart: O–Hf from 2.14 to 3.08 Å.", "relaxation_energy_eV": {"HSE06": 0.98, "DD-r²SCAN": 1.01, "HISS": 1.07, "r²SCAN": 0.82}, "phonon_energy_meV": {"HSE06": 48, "DD-r²SCAN": 49, "HISS": 51, "r²SCAN": 46}, "Huang_Rhys_factor": {"HSE06": 18.0, "DD-r²SCAN": 18.0, "HISS": 19.0, "r²SCAN": 15.0}}], "electron_capture": {"reaction": "N_O–Ti_Hf(+1) + e⁻ → N_O–Ti_Hf(0)", "centre": "attractive", "energy_released_eV": {"HSE06": 1.8, "DD-r²SCAN": 2.23, "HISS": 2.46, "r²SCAN": 1.1}, "barrier_rests_on_an_extended_curve_in": "DD-r²SCAN and r²SCAN", "barrier_on_the_curves_eV": {"r²SCAN": 0.03}, "Marcus's_barrier_eV": {"HSE06": 0.17, "DD-r²SCAN": 0.38, "HISS": 0.46, "r²SCAN": 0.02}, "emitted_light_eV": {"HSE06": 0.81, "DD-r²SCAN": 1.22, "HISS": 1.39, "r²SCAN": 0.28}, "its_width_at_0_K_eV": {"HSE06": 0.57, "DD-r²SCAN": 0.58, "HISS": 0.6}, "absorbed_light_that_frees_the_carrier_eV": {"HSE06": 2.77, "DD-r²SCAN": 3.22, "HISS": 3.51, "r²SCAN": 1.97}, "doubts_on_the_cross_section": "An attractive centre often captures much faster through its hydrogen-like states.", "direct_multiphonon_cross_section_at_300_K_cm²": {"HSE06": 3.3e-16, "DD-r²SCAN": 6.2e-18, "HISS": 1.7e-18, "r²SCAN": 7.2e-15}, "its_range_among_the_hybrids_in_decades": 2.3, "in_HSE06": {"coupling_eV_per_u½Å": 0.014, "coupling_taken_at": "N_O–Ti_Hf(0)", "Sommerfeld_factor_at_300_K": 9.2, "coefficient_at_300_K_cm³_per_s": 2.9e-09, "cross_section_cm²": {"150 K": 3.9e-16, "450 K": 4.1e-16}, "its_activation_energy_near_300_K_eV": 0.01}}, "hole_capture": {"reaction": "N_O–Ti_Hf(0) + h⁺ → N_O–Ti_Hf(+1)", "centre": "neutral", "energy_released_eV": {"HSE06": 3.82, "DD-r²SCAN": 4.1, "HISS": 4.04, "r²SCAN": 3.36}, "barrier_on_the_curves_eV": {"DD-r²SCAN": "over 2.5"}, "Marcus's_barrier_eV": {"HSE06": 2.07, "DD-r²SCAN": 2.4, "HISS": 2.08, "r²SCAN": 1.87}, "emitted_light_eV": {"HSE06": 2.85, "DD-r²SCAN": 3.11, "HISS": 2.98, "r²SCAN": 2.49}, "its_width_at_0_K_eV": {"HSE06": 0.55, "DD-r²SCAN": 0.56, "HISS": 0.58, "r²SCAN": 0.53}, "absorbed_light_that_frees_the_carrier_eV": {"HSE06": 4.81, "DD-r²SCAN": 5.11, "HISS": 5.11, "r²SCAN": 4.19}, "doubts_on_the_cross_section": "In HSE06 the capture releases over three times its relaxation energy, where one vibration gives far too little, and other routes usually take over.", "direct_multiphonon_cross_section_at_300_K_cm²": {"HSE06": "under 1e-24", "DD-r²SCAN": "under 1e-24", "HISS": "under 1e-24", "r²SCAN": "under 1e-24"}, "in_HSE06": {"coupling_eV_per_u½Å": 0.012, "coupling_taken_at": "N_O–Ti_Hf(+1)", "Sommerfeld_factor_at_300_K": 1.0}}, "agreement_between_methods": {"the_level_lies": {"in the gap's upper half": "HSE06, DD-r²SCAN, HISS and r²SCAN"}, "the_lower_barrier_on_the_curves_is": {"the electron's": "HSE06, DD-r²SCAN, HISS and r²SCAN"}, "the_electron's_capture_is": {"inverted": "HSE06, DD-r²SCAN, HISS and r²SCAN"}, "the_hole's_capture_is": {"inverted": "HSE06, DD-r²SCAN, HISS and r²SCAN"}, "range_of_λ_among_the_hybrids_as_percent_of_its_mean": 8}, "atoms_in_HSE06": {"orbital_that_takes_the_carrier": "By Löwdin's projections at x = 0.5 and one k-point, which can make like atoms differ, it has 85% on Ti1 (mostly d), and 0% on the half of the atoms that is furthest from the defect.", "bonds_and_near_distances_that_change_most_Å_from_+1_to_0": ["Zr2–N1 2.986 → 2.843", "O3–Ti1 1.963 → 2.079", "Zr2–O1 2.250 → 2.157", "O2–Ti1 1.960 → 2.047", "O1–Ti1 1.906 → 1.989", "Zr3–O2 2.331 → 2.250"], "columns": "atom | place at x = 0, in Å from the defect's middle | move to x = 1, in Å | moments at x = 0 and 1, in μB | Bader charges likewise", "nearest_atoms": ["N1 | 0.66 0.69 -0.40 | -0.02 0.08 -0.09 | 0.00 0.00 | -0.94 -1.01", "Ti1 | -0.66 -0.69 0.40 | 0.00 0.04 0.00 | 0.00 0.87 | 2.37 2.04", "O1 | -0.78 0.99 -0.50 | -0.02 0.13 0.01 | 0.00 0.01 | -0.90 -0.94", "O2 | -2.04 -1.44 1.57 | -0.08 -0.02 0.02 | 0.00 0.01 | -1.33 -1.37", "O3 | 0.29 -1.81 -0.90 | 0.06 -0.06 -0.05 | 0.00 0.02 | -1.34 -1.38", "O4 | 0.53 -1.80 1.57 | 0.00 -0.04 0.04 | 0.00 0.02 | -1.35 -1.37", "O5 | -0.25 0.50 2.17 | 0.04 0.04 0.04 | 0.00 0.01 | -1.32 -1.34", "Hf1 | 1.91 2.34 0.33 | -0.01 -0.01 -0.01 | 0.00 0.00 | 2.75 2.74", "O6 | -2.27 -1.39 -0.92 | -0.03 -0.05 -0.04 | 0.00 0.01 | -1.36 -1.38", "Zr1 | 1.53 -0.40 -2.24 | -0.04 0.00 0.02 | 0.00 0.00 | 2.71 2.71", "O7 | 0.32 3.33 -0.97 | -0.01 0.06 -0.01 | 0.00 0.00 | -1.38 -1.38", "Zr3 | -3.68 -0.40 2.87 | 0.01 -0.02 -0.02 | 0.00 0.00 | 2.75 2.75"]}, "curves_in_HSE06": {"columns": "x | Q in u½Å | the cell's energy in eV above its own minimum, of N_O–Ti_Hf(+1) | of N_O–Ti_Hf(0). Brackets mark a point that the curve leaves out, as one charge's electrons are changing their state there or before it, and a dash one that wasn't obtained.", "points": ["-1.80 | -2.81 | 2.615 | –", "-1.35 | -2.10 | 1.412 | –", "-0.90 | -1.40 | 0.610 | (2.255)", "-0.45 | -0.69 | 0.146 | 1.464", "0.00 | 0.00 | 0.000 | 0.697", "0.25 | 0.39 | 0.045 | 0.390", "0.50 | 0.78 | 0.176 | 0.172", "0.75 | 1.17 | 0.390 | 0.043", "1.00 | 1.56 | 0.685 | 0.000", "1.45 | 2.26 | 1.414 | 0.137", "1.95 | 3.04 | 2.494 | 0.594", "2.47 | 3.84 | 3.901 | 1.393", "3.02 | 4.70 | 5.703 | 2.593"]}, "host_crystal": {"primitive_cell_Å": ["0.0000 5.0511 0.0000", "-0.0077 0.0000 5.0781", "5.2654 0.0000 -0.0080"], "supercell_matrix": [[-2, 1, -1], [1, -2, -1], [-1, -2, 1]], "nearest_image_Å": 12.5, "means_over_directions_in_r²SCAN": {"optical_permittivity": 4.88, "static_permittivity": 23.6, "mean_longitudinal_optical_phonon_meV": 83}, "masses_of_one_band_and_valley_in_HSE06": {"electron": {"density_of_states": 1.8, "harmonic_mean": 1.8}, "hole": {"density_of_states": 2.5, "harmonic_mean": 1.7}}}, "notes_on_the_results": {"notes_with_values_in_HSE06_unless_they_name_another_method": ["This N_O–Ti_Hf(0) lies 1.51 eV above the lowest that was found at that charge, and so is metastable.", "N_O–Ti_Hf(0) is never the lowest charge (a negative U), by at least 0.18 eV: +1 and -1 are equal at 2.14 eV from the valence band's edge, though their lowest states and its own aren't all on one kind of site."]}, "run_times": ["HSE06 relaxation and search for lower electronic states in our DFT code, 4 runs (144 atoms): 32 to 77 s each on one H100.", "HSE06 in our DFT code: both charges' relaxations, the points of both curves, and the searches for lower electronic states (144 atoms): 287 s on one H100.", "HSE06 relaxation of the perfect supercell, and band edges in the primitive cell, in our DFT code (144 atoms): 24 s on one H200.", "HSE06 electron–phonon couplings with the band edges in our DFT code (144 atoms): 171 s on one H100.", "DD-r²SCAN in our DFT code: both charges' relaxations, the points of both curves, and the searches for lower electronic states (144 atoms): 310 s on one H100.", "DD-r²SCAN relaxation of the perfect supercell, and band edges in the primitive cell, in our DFT code (144 atoms): 24 s on one H200.", "HISS in our DFT code: both charges' relaxations, the points of both curves, and the searches for lower electronic states (144 atoms): 366 s on one H100.", "HISS relaxation of the perfect supercell, and band edges in the primitive cell, in our DFT code (144 atoms): 34 s on one H200.", "r²SCAN in our DFT code: both charges' relaxations, the points of both curves, and the searches for lower electronic states (144 atoms): 1,119 s on 32 vCPUs (AMD EPYC 9755).", "r²SCAN relaxation of the perfect supercell, and band edges in the primitive cell, in our DFT code (144 atoms): 17 s on 32 vCPUs (AMD EPYC)."]}